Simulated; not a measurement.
{"formula": "Tb2NiMnO6", "space_group": "P2_1/c", "property": "effective masses", "method": {"name": "r²SCAN+U without spin–orbit coupling or phonons, as the bare bands' conductivity masses, averaged over each edge's carriers at 300 K", "program": "Our DFT code and BoltzTraP2 26.3.1", "known_error": "We have no test on magnets, whose masses depend strongly on the functional and the U."}, "notes": ["A carrier's mass is the harmonic mean over directions.", "The distance to the next band is the least at one k-point, among the states within 0.1 eV of the edge.", "A density-of-states mass is that of one band with both spins which would hold as many carriers.", "Real 4f levels, which are left out, can lie within the gap, and then take the place of a band edge.", "The moments are held in their order, which a real crystal may have lost at 300 K. Another order, even of nearly the same energy, can halve or double a heavy mass.", "These masses can depend strongly on the U, and with the same U two codes differed by a quarter in one of our tests. Real carriers in such a crystal may hop as small polarons, which are left out.", "Coordinates of k are in the reciprocal axes of the conventional cell.", "The remaining notes are on the crystal's structure and ground state.", "Tb is calculated as trivalent, with its 4f electrons held in the core, so their moment and levels are left out. Its PAW file is pslibrary's, regenerated with an added f projector that was set by agreement with VASP.", "Tb's filled 4f level can really lie above the anions' bands, and narrow the gap greatly.", "In our tests on oxides, the gap in r²SCAN with a U missed measured ones by 0.5 eV on average, and was about as often too wide as too narrow.", "r²SCAN+U can choose the wrong magnetic order, or give one to a crystal that really has none."], "caution": "Some of these results are doubtful; see the notes after them.", "values": {"electron_mass_mₑ": 2.4, "electron_masses_by_direction_mₑ": {"along b": 1.9, "normal to the ab plane": 2.0, "along a": 3.9}, "electron_density_of_states_mass_mₑ": 2.6, "effective_density_of_conduction_states_at_300_K_per_cm3": 1.1e+20, "conduction_bottom_at": "zone-boundary point k = (0.5, 0.5, −0.5)", "distance_to_the_next_conduction_band_of_its_spin_eV": 0.0, "distance_to_the_conduction_bottom_of_the_other_spin_eV": 0.83, "hole_mass_mₑ": 2.0, "hole_masses_by_direction_mₑ": {"at 3° from the normal to the ab plane": 1.3, "along b": 2.5, "at 3° from a": 3.0}, "hole_density_of_states_mass_mₑ": 1.8, "effective_density_of_valence_states_at_300_K_per_cm3": 5.9e+19, "valence_top_at": "zone-boundary point k = (0.5, 0, 0)", "distance_to_the_next_valence_band_of_its_spin_eV": 0.0, "distance_to_the_valence_top_of_the_other_spin_eV": 0.42}, "structure": {"cell": {"a": 5.236, "b": 5.545, "c": 9.125, "beta": 124.62}, "sites": [["Tb", "4e", 0.2307, 0.0696, 0.7491], ["Ni", "2a", 0, 0, 0], ["Mn", "2d", 0.5, 0, 0.5], ["O", "4e", 0.1543, 0.1887, 0.4501], ["O", "4e", 0.2613, 0.7093, 0.4458], ["O", "4e", 0.3601, 0.0318, 0.2581]], "relaxed_in": "r²SCAN+U (U = 2.4 eV on Ni and 1.7 eV on Mn)", "starting_structure": "a calculated one from the Materials Project"}, "ground_state": {"method": "r²SCAN+U", "program": "our DFT code", "energy_above_hull_meV_per_atom": 0, "magnetic_order_without_4f_moments": "ferromagnetic"}, "notes_on_the_results": {"notes": ["Two bands of one spin meet at the conduction bottom."]}, "run_times": {"this_property": ["Our DFT code, r²SCAN+U single point with band energies, 5 runs (20 atoms, 200 k-points, spin-polarised): from 30 s (bands at 77 k-points) to 63 s (bands at 288 k-points) on 16 vCPUs, summing to 4.0 min.", "BoltzTraP2, band interpolation and Boltzmann transport (20 atoms, 10 bands, 582 irreducible k-points): 12 s on 4 vCPUs (AMD EPYC).", "Together these used 65 vCPU-minutes."]}}